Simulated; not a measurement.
{"formula": "SrAl2Ge2O8", "space_group": "C2/c", "property": "electric field gradients and quadrupole couplings", "method": {"name": "r²SCAN", "program": "dft", "known_error": "In our tests on 74 crystals, 83 quadrupole couplings of various elements lay typically 10% from the measured ones, and within 25% four times in five, though small ones can be far off."}, "notes": ["The gradients are for atoms at rest. Vzz is the tensor's principal value of largest size. A coupling is the size of eQVzz/h, for the isotope's tabulated quadrupole moment Q (Stone, IAEA, INDC(NDS)-0833, 2021). A site's number counts its element's sites in the structure's order.", "The remaining notes are on the crystal's structure and ground state.", "The gap in r²SCAN is typically 20 to 30% too narrow, by our tests."], "caution": "Some of these results are doubtful; see the notes after them.", "values": {"sites": {"Sr": {"Vzz_1e21_V_per_m2": -6.34, "asymmetry": 0.1, "isotope": "87Sr", "quadrupole_coupling_size_MHz": 46.8, "highest_NQR_line_MHz": 7.79}, "Al1": {"Vzz_1e21_V_per_m2": -0.8, "asymmetry": 0.77, "Vzz_axis": "at 22° to its shortest bond (to O)", "isotope": "27Al", "quadrupole_coupling_size_MHz": 2.85, "highest_NQR_line_MHz": 0.783}, "Al2": {"Vzz_1e21_V_per_m2": 1.69, "asymmetry": 0.66, "Vzz_axis": "at 84° to its shortest bond (to O)", "isotope": "27Al", "quadrupole_coupling_size_MHz": 5.98, "highest_NQR_line_MHz": 1.67}, "Ge1": {"Vzz_1e21_V_per_m2": -2.94, "asymmetry": 0.84, "isotope": "73Ge", "quadrupole_coupling_size_MHz": 13.9, "highest_NQR_line_MHz": 2.18}, "Ge2": {"Vzz_1e21_V_per_m2": 5.75, "asymmetry": 0.59, "isotope": "73Ge", "quadrupole_coupling_size_MHz": 27.3, "highest_NQR_line_MHz": 4.41}, "O1": {"Vzz_1e21_V_per_m2": 8.99, "asymmetry": 0.42, "isotope": "17O", "quadrupole_coupling_size_MHz": 5.56, "highest_NQR_line_MHz": 1.62}, "O2": {"Vzz_1e21_V_per_m2": 8.88, "asymmetry": 0.4, "isotope": "17O", "quadrupole_coupling_size_MHz": 5.5, "highest_NQR_line_MHz": 1.6}, "O3": {"Vzz_1e21_V_per_m2": 7.65, "asymmetry": 0.27, "isotope": "17O", "quadrupole_coupling_size_MHz": 4.74, "highest_NQR_line_MHz": 1.4}, "O4": {"Vzz_1e21_V_per_m2": 9.24, "asymmetry": 0.32, "isotope": "17O", "quadrupole_coupling_size_MHz": 5.72, "highest_NQR_line_MHz": 1.68}, "O5": {"Vzz_1e21_V_per_m2": 9.46, "asymmetry": 0.29, "isotope": "17O", "quadrupole_coupling_size_MHz": 5.86, "highest_NQR_line_MHz": 1.73}, "O6": {"Vzz_1e21_V_per_m2": 8.99, "asymmetry": 0.42, "isotope": "17O", "quadrupole_coupling_size_MHz": 5.57, "highest_NQR_line_MHz": 1.62}, "O7": {"Vzz_1e21_V_per_m2": 9.2, "asymmetry": 0.37, "isotope": "17O", "quadrupole_coupling_size_MHz": 5.69, "highest_NQR_line_MHz": 1.66}, "O8": {"Vzz_1e21_V_per_m2": 7.7, "asymmetry": 0.49, "isotope": "17O", "quadrupole_coupling_size_MHz": 4.77, "highest_NQR_line_MHz": 1.37}}}, "structure": {"cell": {"a": 13.394, "b": 13.324, "c": 8.585, "beta": 100.21}, "sites": [["Sr", "8f", 0.1857, 0.25, 0.198], ["Al", "8f", 0.0798, 0.367, 0.5143], ["Al", "8f", 0.1363, 0.0759, 0.8885], ["Ge", "8f", 0.0798, 0.1345, 0.5119], ["Ge", "8f", 0.1384, 0.4239, 0.8914], ["O", "8f", 0.051, 0.1312, 0.9962], ["O", "8f", 0.0515, 0.3701, 0.9961], ["O", "8f", 0.1084, 0.2511, 0.4352], ["O", "8f", 0.1241, 0.0533, 0.3818], ["O", "8f", 0.1276, 0.4474, 0.3845], ["O", "8f", 0.1459, 0.1285, 0.7055], ["O", "8f", 0.1454, 0.3709, 0.7088], ["O", "8f", 0.2489, 0.1265, 0.9986]], "relaxed_in": "r²SCAN", "starting_structure": "a guess, made by putting other elements into another crystal's structure, and relaxing or resizing it with learned potentials"}, "ground_state": {"method": "r²SCAN", "program": "dft", "energy_above_hull_meV_per_atom": 12, "magnetic_order": "none"}, "notes_on_the_results": {"notes": ["By Löwdin's projections, Al1's p orbital along the axis of Vzz holds 0.39 electrons, and the two across it 0.39 each on average; Al2's p orbital along the axis of Vzz holds 0.37 electrons, and the two across it 0.40 each on average. These counts move charge from anions to cations, so they compare only between sites with like neighbours, and to about 0.03 electron. In our tests an imbalance of under 0.2 electron followed the gradient poorly.", "Where the asymmetry is near 1, Vzz's sign and axis say little."]}, "run_times": {"this_property": ["r²SCAN single point with electric field gradients (52 atoms, 60 k-points): 16 s on 16 vCPUs (AMD EPYC).", "r²SCAN single point (52 atoms, 60 k-points): 34 s on 16 vCPUs (AMD EPYC).", "Together these used 13 vCPU-minutes."]}}